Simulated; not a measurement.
{"material": "amorphous Al₃₈Nb₁₁Te₅₁ oxide", "nominal_atomic_percent": {"Al": 13.26, "Nb": 3.84, "O": 65.1, "Te": 17.8}, "how_its_cells_were_made": "The learned potential PET-MAD-S 1.6 cooled 6 melts of about 101 atoms (starting temperature 3100 to 3400 K) at 68 to 76 K/ps, with its pressure corrected to DFT's, to 45% of their starting temperature, and then to 300 K in a few ps. VASP, in r²SCAN+rVV10 without spin, then relaxed each glass's atoms and volume at 0 K. Springs kept the hot anions from pairing. So fast a quench leaves more disorder than a real glass has, and the composition may really crystallise or unmix.", "cell": "Number 4 of 6. One cell's values scatter about the glass's.", "atoms_in_the_cell": {"Al": 14, "Nb": 4, "O": 67, "Te": 18}, "structure": {"method": "A learned potential's quench, last relaxed in r²SCAN+rVV10 by our DFT code.", "cubic_cell_side_angstrom": 11.447, "positions_angstrom": {"Al": [[6.33, 7.87, 8.9], [9.19, 0.75, 10.79], [10.74, 5.39, 9.68], [2.13, 6.76, 5.11], [0.0, 1.52, 1.75], [10.45, 7.11, 4.51], [3.89, 8.93, 5.71], [5.02, 0.48, 4.88], [2.85, 1.33, 1.96], [2.08, 11.27, 11.31], [4.18, 10.27, 2.08], [8.26, 1.49, 3.89], [6.33, 5.3, 8.15], [6.92, 6.05, 1.96]], "Nb": [[5.36, 6.38, 4.97], [7.69, 9.41, 0.39], [9.11, 3.38, 0.81], [0.28, 0.8, 8.36]], "O": [[3.6, 5.91, 4.57], [5.31, 6.45, 9.04], [1.41, 1.19, 0.72], [2.47, 7.42, 9.29], [7.57, 6.92, 8.04], [10.03, 5.57, 3.32], [3.32, 2.84, 1.04], [7.65, 10.47, 1.99], [1.99, 5.61, 0.15], [3.48, 8.6, 1.78], [4.19, 1.41, 3.21], [2.56, 10.92, 2.91], [10.14, 4.35, 11.0], [4.27, 1.09, 8.61], [6.09, 9.42, 8.08], [1.11, 10.0, 0.63], [6.77, 8.29, 10.55], [2.07, 9.38, 7.22], [5.34, 6.51, 1.26], [11.24, 10.72, 7.24], [7.72, 7.62, 1.66], [6.03, 5.44, 6.42], [2.66, 2.99, 5.35], [8.27, 2.3, 10.77], [0.67, 6.35, 4.25], [9.57, 8.93, 0.46], [9.29, 6.58, 5.77], [1.19, 2.12, 9.39], [11.28, 0.01, 2.73], [0.38, 7.41, 1.49], [10.67, 3.21, 2.08], [7.96, 4.8, 1.21], [3.64, 11.42, 0.76], [3.27, 3.72, 10.03], [5.58, 3.73, 2.06], [9.29, 2.29, 5.0], [6.48, 10.88, 5.66], [8.04, 10.88, 10.75], [9.93, 8.18, 3.17], [1.45, 2.14, 2.95], [4.93, 1.77, 6.13], [6.48, 1.59, 4.08], [5.62, 9.48, 0.99], [1.68, 6.37, 6.75], [4.12, 7.54, 6.88], [10.09, 1.4, 0.65], [11.14, 8.36, 5.72], [5.39, 3.57, 8.16], [10.28, 0.52, 9.45], [5.33, 8.26, 4.84], [3.94, 10.7, 5.89], [11.16, 6.96, 10.33], [5.41, 10.65, 3.44], [2.1, 0.68, 7.22], [0.83, 4.68, 9.22], [8.3, 2.24, 7.59], [8.06, 2.27, 2.29], [0.13, 3.72, 4.68], [11.06, 2.16, 7.11], [5.7, 2.81, 10.93], [1.85, 11.04, 9.56], [7.42, 4.36, 9.22], [9.84, 5.59, 8.22], [8.38, 9.16, 6.5], [6.56, 5.92, 3.65], [2.4, 8.49, 4.84], [8.55, 11.24, 4.18]], "Te": [[5.93, 1.89, 2.25], [0.93, 9.95, 2.51], [1.36, 7.34, 11.19], [9.51, 3.22, 6.6], [7.28, 9.9, 3.81], [9.39, 7.31, 7.49], [6.81, 2.58, 9.3], [4.47, 4.05, 0.24], [0.26, 4.78, 3.06], [1.19, 2.09, 4.86], [3.26, 10.84, 8.08], [3.85, 2.55, 7.4], [1.47, 3.6, 10.61], [4.62, 7.97, 0.37], [0.83, 9.83, 5.85], [9.81, 7.3, 1.48], [7.41, 10.51, 7.27], [3.12, 6.28, 7.98]]}}, "density": {"method": "The volume that VASP's r²SCAN+rVV10 gave after the learned potential's quench.", "known_error": "It was 4% from the measured density (root mean square) in 45 oxide glasses and dense films.", "g_per_cm3": 4.56}, "thermal_conductivity": {"method": "Calculated by the harmonic theory of Allen and Feldman, in r²SCAN+rVV10 without spin, by our plane-wave PAW DFT code. That relaxed the cell's atoms again at its volume, to 0.003 eV/Å, and found its force constants by perturbation theory, at 500 eV and Γ. They were interpolated to 4×4×4 wavevectors, with the long-ranged forces of the Born charges. A mode's diffusivity sums its couplings to the others by the heat flux, and we gave that sum's delta function a Gaussian's standard deviation of 1.1 meV, which is four spacings of the lower half of the modes. The modes have Bose–Einstein statistics, and the structure is frozen at every temperature. Anharmonicity, the long free paths of sound waves, any electrons' heat and a film's interfaces are left out.", "known_error": "It usually reads low, and it failed its check on films. For about 55 bulk oxide glasses at room temperature, it gave a median 0.8 of the measured value, and 0.65 to 1.1 for eight in ten. About a quarter of those were measured as diffusivities, which we multiplied by our own heat capacities. For 19 oxide and nitride films the median was 0.8 too, but that range was 0.5 to 1.6, and it predicted the changes between one laboratory's films no better than assuming none. In–Zn and In–Ga–Zn oxides read 0.45 to 0.75, and no oxide of Hf or Zr could be checked. Other temperatures are nearly unchecked, and the cold values can be much lower still, as Si₃N₄'s was at 100 K.", "at_300_k_w_per_m_k": 0.632, "along_x_y_and_z_at_300_k_w_per_m_k": [0.657, 0.575, 0.665], "by_temperature_w_per_m_k": {"100 K": 0.338, "150 K": 0.452, "200 K": 0.532, "250 K": 0.59, "300 K": 0.632, "400 K": 0.688, "500 K": 0.72, "600 K": 0.739}}, "dielectric_response": {"method": "Perturbation theory in r²SCAN+rVV10 by our DFT code, on a shifted 2×2×2 mesh, with the ions' part from the harmonic modes at Γ. One soft mode can dominate that part in a cell.", "known_error": "These weren't themselves checked against measurements. In 356 oxide cells both constants were a median 2% above those of a method in VASP, whose static constant erred by about 25% against measured oxides. That one was 1.6 to 1.8 times too high for five of nine films with much La or Zr, and only 0.4 to 0.6 of the four highest measured constants, those of Nb₂O₅, SrTa₂O₆, LaLuO₃ and a bismuth borate.", "electronic_dielectric_constant": 3.76, "static_dielectric_constant": 14.9, "mean_born_charges_e": {"Al": 3.09, "Nb": 5.56, "O": -2.05, "Te": 4.0}}, "run_times": ["r²SCAN+rVV10 relaxation, perturbation theory with a field and Allen–Feldman sums in our DFT code (103 atoms): 615 s on 16 vCPUs (AMD EPYC)."]}